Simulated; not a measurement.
{"formula": "AcTeI", "space_group": "Pmmn", "property": "refractive index and optical absorption", "method": {"name": "r²SCAN+rVV10 by independent particles, moved to HSE06's gap, without excitons, local fields, phonons or spin–orbit coupling", "program": "dft", "known_error": "In our tests on 54 crystals with direct gaps over 1.2 eV, it missed the refractive index measured below the gap by 3% on average, while Abbe numbers were about a quarter too high, and absorption near the edge was often only half the measured."}, "notes": ["Local fields would lower the index and the absorption most for light polarised perpendicular to its layers. In our tests on four layered semiconductors, that index less the one within the layers was 0.2 to 0.6 too high, so a large birefringence may be half the real one, and a small one many times too small or of the wrong sign. If p, d or f levels of Te and I form a band edge, spin–orbit coupling mixes them, which can brighten a weak or forbidden transition, though not one that parity forbids.", "The onsets share the error of HSE06's gap. In our tests on 150 semiconductors to which it gave 1 to 4 eV, HSE06 missed the measured gap by 0.3 eV on average, and was up to about 1 eV too narrow in ionic ones.", "The remaining notes are on the crystal's structure and ground state.", "The gap in r²SCAN+rVV10 is typically 20 to 30% too narrow, by our tests.", "With spin–orbit coupling a gap in r²SCAN+rVV10 is usually too narrow, so it needn't be nearer the real one than the gap without."], "caution": "Some of these results are doubtful; see the notes after them.", "values": {"refractive_index_at_long_wavelengths": 2.29, "electronic_permittivity": 5.24, "refractive_index_at_589_nm": 2.45, "refractive_index_at_589_nm_by_polarisation": {"along a": 2.43, "along b": 2.58, "along c": 2.35}, "birefringence_at_long_wavelengths": 0.148, "birefringence_at_589_nm": 0.228, "abbe_number": 9.5, "onset_of_direct_absorption_at_1_per_μm_eV": 3.31, "onset_above_band_gap_eV": 0.49, "onset_of_direct_absorption_at_10_per_μm_eV": 3.4, "direct_absorption_at_589_nm_per_μm": 0, "efficiency_of_an_ideal_solar_cell_0.5_μm_thick_by_direct_absorption_percent": 2.0}, "structure": {"origin_choice": 2, "cell": {"a": 4.877, "b": 6.477, "c": 8.756}, "sites": [["Ac", "2a", 0.25, 0.25, 0.164], ["Te", "2b", 0.25, 0.75, 0.0956], ["I", "2b", 0.25, 0.75, 0.5829]], "relaxed_in": "r²SCAN+rVV10", "starting_structure": "a calculated one from the Alexandria database"}, "ground_state": {"method": "r²SCAN+rVV10", "program": "dft", "energy_above_hull_meV_per_atom": 96, "magnetic_order": "none"}, "notes_on_the_results": {"notes": ["Every transition is moved up by 0.37 eV, which makes the least direct gap 2.83 eV, as in HSE06. That is also its band gap, to within 0.02 eV.", "The transition across r²SCAN+rVV10's least direct gap, at Γ, is forbidden or nearly so: its Kane energy 2|p|²/m is under 0.01 eV. The first transition at that point whose mean Kane energy is 1 eV or more lies 0.57 eV higher.", "Direct absorption that is under 1 per μm, but can still matter in a thick piece, begins at the least direct gap of 2.83 eV.", "The polarisations' onsets lie close together: their spread, from where one reaches 1 per μm to where all do, is 0.05 eV.", "Up to 10 eV, the mean ε₂, smoothed by 0.1 eV, has peaks of 6.0 at 4.0 eV and 8.1 at 6.3 eV.", "Sunlight (AM1.5G) offers 2.9 mA/cm² above the band gap of 2.82 eV, of which a film 500 nm thick on a mirror, with no reflection at its front, absorbs 0.9. With only the radiative loss of a perfect absorber with that gap, a film's efficiency would be 2.0%.", "Spin–orbit coupling, which is left out, narrows the least direct gap by 0.21 eV, and may move the onsets by as much. The Abbe number would be lower, with the edge so near to blue light.", "The remaining notes are on the crystal's structure and ground state.", "The crystal's relaxation began in space group P2_1/m with 6 atoms in the primitive cell, and ended within 0.03 Å of the higher symmetry of space group Pmmn."]}, "run_times": {"this_property": ["HSE06 single point with band energies (6 atoms, 40 k-points, bands at 3 k-points): 32 s on 16 vCPUs (Intel Xeon).", "r²SCAN+rVV10 single point with independent-particle optics, 2 runs (6 atoms, 72 k-points): 63 s (1 k-point for the optics, 39 empty bands) and 18 min (70 empty bands, k·p interpolation between the k-points) on 4 vCPUs (Intel Xeon).", "Together these used 85 vCPU-minutes."]}}